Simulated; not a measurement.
{"formula": "Sr2MgMoO6", "space_group": "I4/m", "property": "Bader charges", "method": {"name": "r²SCAN, with Bader's analysis of the density", "program": "our DFT code", "known_error": "In our tests on over 100 crystals, our DFT code's and VASP's mean charges of an element differed by 0.01 e in the median, and by about 0.3 e at most, in perchlorates, where our DFT code's match a calculation with all the electrons."}, "notes": ["A Bader charge is not an oxidation state: in a salt it's usually smaller, and in an alloy it also counts how the atoms share the space.", "Our own script averages the atoms' charges, and gives any maximum of the density on a bond between two like atoms of a non-metal or metalloid to those atoms.", "The remaining notes are on the crystal's structure and ground state.", "A measured crystal that otherwise matches it is reported with a distortion to a lower symmetry, which the calculated one lacks.", "The gap in r²SCAN is typically 20 to 30% too narrow, by our tests."], "structure": {"cell": {"a": 5.559, "c": 7.959}, "sites": [["Sr", "4d", 0, 0.5, 0.25], ["Mg", "2a", 0, 0, 0], ["Mo", "2b", 0, 0, 0.5], ["O", "4e", 0, 0, 0.259], ["O", "8h", 0.2239, 0.2946, 0]], "relaxed_in": "r²SCAN", "starting_structure": "a measured one from the Crystallography Open Database"}, "values": {"mean_charges_e": {"Sr": 1.64, "Mg": 1.76, "Mo": 2.87, "O": -1.32}, "mean_basin_volumes_Å3": {"Sr": 15.8, "Mg": 4.4, "Mo": 8.2, "O": 13.1}}, "ground_state": {"method": "r²SCAN", "program": "our DFT code", "energy_above_hull_meV_per_atom": 0, "magnetic_order": "none"}, "notes_on_the_results": {"notes": ["The remaining notes are on the crystal's structure and ground state.", "The crystal's relaxation began in space group P-1 with 10 atoms in the primitive cell, and ended within 0.03 Å of the higher symmetry of space group I4/m."]}, "run_times": {"this_property": ["Our DFT code, r²SCAN single point with Bader charges (10 atoms, 7×7×7 k-mesh): 9 s on 16 vCPUs (AMD EPYC)."]}}